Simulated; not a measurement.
{"formula": "CuPtO2", "space_group": "Pmmm", "property": "relaxed structure and formation energy", "method": {"name": "r²SCAN+U (U = 3 eV on Cu)", "program": "dft", "known_error": "On oxides, oxysalts and halides of mono- and divalent Cu in our tests, each left out of the fit of its elements' energies, it missed measured formation enthalpies by 0.02 eV per atom on average. Its competing phases and elements may have used any of our builds. Put on one zero, their energies agreed within 0.13 meV per atom in nine of ten, but about one magnetic run in fifty ended in another state."}, "notes": ["A learned potential took the relaxation's first steps, and DFT finished it. No distortion of lower symmetry was looked for, except any that an order of spins or orbitals brings, so the crystal may be unstable against one.", "The values with spin–orbit coupling rest on a further run, with no atom moved and the spins started along c. All the others leave it out.", "The hull is built from a list of measured and predicted phases of these elements, in the same method. Most of those were relaxed by a learned potential and then loosely by DFT, which in a few left the potential's cell as it was.", "The energies of the metals with a U, and of O₂, F₂ and Cl₂, each have a shift that is fitted to measured formation enthalpies.", "The states at the Fermi level are averaged over about 0.1 eV.", "The formation energy is relative to Cu's fitted energy, fcc Pt and O₂'s fitted energy.", "The relaxed crystal is itself among the listed phases, one from the Materials Project.", "r²SCAN+U can choose the wrong magnetic order, or give one to a crystal that really has none."], "caution": "Some of these results are doubtful; see the notes after them.", "structure": {"cell": {"a": 2.941, "b": 3.086, "c": 5.264}, "sites": [["Cu", "1a", 0, 0, 0], ["Pt", "1h", 0.5, 0.5, 0.5], ["O", "2s", 0.5, 0, 0.2495]], "relaxed_in": "r²SCAN+U (U = 3 eV on Cu)", "before_relaxation": {"source": "a calculated one from the Alexandria database", "space_group": "Pmmm", "cell": {"a": 2.976, "b": 3.131, "c": 5.285}, "sites": [["Cu", "1a", 0, 0, 0], ["Pt", "1h", 0.5, 0.5, 0.5], ["O", "2s", 0.5, 0, 0.2475]]}}, "values": {"formation_energy_eV_per_atom": -0.663, "energy_above_hull_meV_per_atom": 75, "band_gap_eV": 0.0, "states_at_fermi_level_per_eV_per_atom": 0.33, "unenhanced_sommerfeld_coefficient_mJ_per_K2_per_mol_of_atoms": 0.79, "density_g_per_cm3": 10.1, "volume_Å3_per_atom": 11.94, "magnetic_order": "antiferromagnetic", "kind_of_order_is_decided_in_this_method": false, "net_moment_μB_per_formula_unit": 0.0, "formation_energy_with_spin_orbit_eV_per_atom": -0.665, "band_gap_with_spin_orbit_eV": 0.0, "states_at_fermi_level_with_spin_orbit_per_eV_per_atom": 0.35, "dimensions_of_bonding": 3, "is_polar": false, "nearest_neighbours_Å": {"Cu–O": 1.97, "Pt–O": 2.03}, "neighbours": {"Cu": "4 O at 1.97 Å [CuO₄ square, angles 84 to 96°]", "Pt": "4 O at 2.03 Å and 2 Pt at 2.94 Å [PtO₄ square, angles 81 to 99°]", "O": "2 Cu at 1.97 Å and 2 Pt at 2.03 Å"}, "shortest_distances_of_other_pairs_Å": {"Cu–Cu": 2.94, "Cu–Pt": 3.39}, "lowest_mixture_of_other_formulas": [{"formula": "Cu4PtO5", "space_group": "P2/m", "share_of_atoms": 0.526, "formation_energy_eV_per_atom": -0.767, "structure_is_from": "the Materials Project"}, {"formula": "CuPt3O6", "space_group": "Cmmm", "share_of_atoms": 0.395, "formation_energy_eV_per_atom": -0.741, "structure_is_from": "OQMD"}, {"formula": "Pt", "share_of_atoms": 0.079}], "energy_above_that_mixture_meV_per_atom": 33}, "notes_on_the_results": {"notes": ["Through its 4 O, Cu shares edges with 2 Cu, and corners with 8 Pt. Through its 4 O, Pt shares edges with 2 Pt, and corners with 8 Cu.", "The crystal lies 75 meV per atom above another structure of this formula, one from the Materials Project in space group Pmna. That structure has a formation energy of −0.738 eV per atom and 11.8 Å³ per atom, and is listed with 8 atoms in its primitive cell. On its own mesh of k-points, that structure's gap is 0.9 eV in r²SCAN+U (a full calculation may find another magnetic order, and a gap that differs by about 1 eV).", "The magnetic order is undecided, since the lowest states are too close to rank with confidence.", "Occupations of the d shells' natural orbitals, out of 1 for each spin, with U = 3 eV on Cu: Cu, majority 1.00 × 2, 0.99, 0.98, 0.97 and minority 1.00 × 2, 0.99, 0.96, 0.61.", "The electrons with a U may settle in several states, and this is the lowest that a search found in this cell.", "The crystal comes out as a metal with its U, which suits insulators: a U favours moments, and an order of charges or orbitals that would open a gap can be missed."]}, "run_times": {"relaxation_and_ground_state": ["The learned potential PET-MAD, first guess at the structure, which DFT may not use (4 atoms): 13 s on 4 vCPUs (Intel Xeon).", "r²SCAN+U single point, 19 runs: from 6 s (4 atoms, 180 k-points, spin-polarised) to 27 s (16 atoms, 160 k-points, spin-polarised, light settings) on 4 vCPUs, summing to 4.0 min.", "r²SCAN+U single point (8 atoms, 2,304 k-points, spin-polarised): 16 s on 16 vCPUs (AMD EPYC).", "r²SCAN+U search for the lowest filling of the orbitals, 2 runs (spin-polarised, light settings): 6 s (8 atoms, 32 k-points) and 15 s (4 atoms, 75 k-points) on 4 vCPUs (AMD EPYC).", "r²SCAN+U relaxation (4 atoms, 720 k-points, spin-polarised, 6 steps): 23 s on 4 vCPUs (AMD EPYC).", "r²SCAN+U relaxation, 3 runs (spin-polarised): from 16 s (8 atoms, 400 k-points, 5 steps) to 32 s (4 atoms, 4,320 k-points, 6 steps) on 16 vCPUs (AMD EPYC), summing to 75 s.", "r²SCAN+U single point with band energies (8 atoms, 2,304 k-points, bands at 381 k-points, spin-polarised): 67 s on 16 vCPUs (Intel Xeon).", "r²SCAN+U single point with density of states (8 atoms, 180 k-points, 1,440-point k-mesh for the density of states, spin-polarised): 9 s on 16 vCPUs (AMD EPYC).", "r²SCAN+U+SOC single point with density of states (8 atoms, 180 k-points, 1,440-point k-mesh for the density of states): 30 s on 16 vCPUs (AMD EPYC).", "Together these used 72 vCPU-minutes."]}}